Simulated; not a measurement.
{"formula": "Y3Sc5", "space_group": "Pmm2", "property": "Bader charges", "method": {"name": "r²SCAN, with Bader's analysis of the density", "program": "our DFT code", "known_error": "In our tests on over 100 crystals, our DFT code's and VASP's mean charges of an element differed by 0.01 e in the median, and by about 0.3 e at most, in perchlorates, where our DFT code's match a calculation with all the electrons."}, "notes": ["Sites are numbered by element in the order of the structure's list, and are given only where an element's atoms differ by 0.05 e or more.", "A Bader charge is not an oxidation state: in a salt it's usually smaller, and in an alloy it also counts how the atoms share the space.", "Our own script averages the atoms' charges, and gives any maximum of the density on a bond between two like atoms of a non-metal or metalloid to those atoms.", "Electrons between the atoms, as in an electride, count as an atom's unless the density has a maximum there.", "The remaining notes are on the crystal's structure and ground state.", "r²SCAN can give a metal moments that are too large, or that the real one lacks, and can choose the wrong order."], "structure": {"cell": {"a": 3.435, "b": 5.505, "c": 11.874}, "sites": [["Y", "1a", 0, 0, 0], ["Y", "1b", 0, 0.5, 0.1778], ["Y", "1c", 0.5, 0, 0.2739], ["Sc", "1a", 0, 0, 0.5197], ["Sc", "1b", 0, 0.5, 0.6798], ["Sc", "1c", 0.5, 0, 0.7527], ["Sc", "1d", 0.5, 0.5, 0.4416], ["Sc", "1d", 0.5, 0.5, 0.9145]], "relaxed_in": "r²SCAN", "starting_structure": "a calculated one from the Alexandria database"}, "values": {"mean_charges_e": {"Y": 0.23, "Sc": -0.08}, "charges_of_unlike_sites_e": {"Y1": 0.51, "Y2": 0.22, "Y3": -0.04, "Sc1": -0.48, "Sc2": 0.07, "Sc3": 0.13, "Sc4": 0.48, "Sc5": -0.6}, "mean_basin_volumes_Å3": {"Y": 28.6, "Sc": 27.2}, "electrons_outside_the_atoms_per_formula_unit": 0.3}, "ground_state": {"method": "r²SCAN", "program": "our DFT code", "energy_above_hull_meV_per_atom": 43, "magnetic_order": "ferromagnetic"}, "notes_on_the_results": {"notes": ["The density has maxima away from the nuclei, whose 0.30 electrons per formula unit belong to no atom."]}, "run_times": {"this_property": ["Our DFT code, r²SCAN single point with Bader charges (8 atoms, 448 k-points, spin-polarised): 50 s on 16 vCPUs (AMD EPYC)."]}}